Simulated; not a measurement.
{"formula": "Mn3Co2", "space_group": "R-3m", "property": "magnetocrystalline anisotropy and orbital moments", "method": {"name": "r²SCAN with spin–orbit coupling, in the projected form, by second variation, summed by tetrahedra, without the spins' canting", "program": "dft", "known_error": "On 20 ferromagnetic metals in our tests, given their measured structures and orders, it had the measured easy direction for 16 and the anisotropy constant within a factor of two for 10, but another order can reverse its sign. r²SCAN has no unique form for spins that can tilt. On 60 random magnets with small cells, in the DFT code but with smearing, older PAW data and coarser k-meshes, the spin–orbit part in its multicollinear form, which we trust less, differed from the projected form's by a median of 21%, and had the other sign for 6."}, "notes": ["These values belong to the calculated collinear order, which may well not be the real one, and another order would have others.", "The anisotropy is for 0 K, and includes the dipolar energy. We haven't tested the orbital moments against measurements.", "The remaining notes are on the crystal's structure and ground state.", "r²SCAN puts the magnetic metals Cr, Fe and Co too low in energy beside many of their compounds, so one that has been made can seem unstable, most of all where that element is among its competing phases.", "r²SCAN can give a metal moments that are too large, or that the real one lacks, and can choose the wrong order.", "r²SCAN's large moments on Mn made several metals' volumes over 5% too large in our tests."], "caution": "The crystal's structure or ground state is in some doubt; see the notes after the results.", "structure": {"cell": {"a": 4.126, "c": 12.547}, "sites": [["Mn", "3a", 0, 0, 0], ["Mn", "6c", 0, 0, 0.2037], ["Co", "6c", 0, 0, 0.4003]], "relaxed_in": "r²SCAN", "starting_structure": "a calculated one from the Alexandria database"}, "values": {"anisotropy_constant_MJ_per_m3": -1.12, "anisotropy_energy_meV_per_magnetic_atom": -0.086, "easy_plane_at_right_angles_to": "c", "direction_is_clear_of_the_k_point_error": true, "orbital_moments_μB": {"spins along c": {"Mn1": 0.012, "Mn2": 0.012, "Co": 0.051}, "spins along [210]": {"Mn1": 0.011, "Mn2": 0.011, "Co": 0.052}}}, "ground_state": {"method": "r²SCAN", "program": "dft", "energy_above_hull_meV_per_atom": 85, "magnetic_order": "antiferromagnetic"}, "notes_on_the_results": {"notes": ["In the calculated order, spins are parallel out to 2.47 Å, and opposed in all of the Co–Co pairs at 2.50 Å and in none of the Co–Mn2 pairs at 2.51 Å. An element's sites are numbered as they come in the structure. The real crystal's pattern can be another.", "Spin–orbit coupling is added to the collinear state by second variation. In r²SCAN the spin moments within atomic spheres are Mn1 ±3.41, Mn2 ±3.34, Co ±1.64 μB. The magnetic atoms are taken to be those of Mn1, Mn2 and Co.", "The spins lie in the plane at right angles to c. Along c they cost 0.086 meV per magnetic atom more, so K = −1.12 MJ/m³, to within about 0.01 from the k-points and how they are summed.", "In meV per magnetic atom, the energy along [210] less that along c is made of +0.040 from spin–orbit coupling in second variation with smearing, −0.002 from removing the smearing and −0.124 from the dipolar fields between the atoms (without a sample's shape). Half the change in each element's spin–orbit energy is Mn −0.001, Co +0.039. That splits what two elements cause together equally between them, and would add up to the first part if second order were exact.", "Orbital moments are means over a site's atoms, projected on orthogonalised (Löwdin) atomic orbitals, in second variation, and positive where parallel to the atom's spin.", "The dipolar part is summed over the spin density of the run without spin–orbit coupling. It leaves out each atom's field on itself, taking an atom to be all the points that lie nearest to it.", "In its projected form, r²SCAN sees the spin density only along the direction that is being tested, so a tilt of the spins away from that direction has no exchange field. Symmetry lets the spins cant when they lie along some of these directions. The projected form leaves out the energy of that canting, which can exceed the whole anisotropy, and reverse its sign.", "The finest k-mesh has 1,440 points. The directions' energies are summed on it by tetrahedra, which have no smearing but converge more slowly with the k-mesh. The density, the spin and orbital moments and the elements' shares have a Gaussian smearing of 0.1 eV. The PAW data and the cutoff, of 561 eV, are the defaults of the DFT code.", "The remaining notes are on the crystal's structure and ground state.", "The crystal's relaxation began in space group C2/c with 10 atoms in the primitive cell, and ended within 0.03 Å of the higher symmetry of space group R-3m.", "Against the structure on which the magnetic orders were first compared, the lowest one's relaxation strains the crystal by up to 2.5% and shifts atoms by up to 0.15 Å."]}, "run_times": {"this_property": ["r²SCAN single point (20 atoms, 180 k-points, spin-polarised): 31 s on 8 vCPUs (Intel Xeon).", "NumPy and SciPy, dipolar sum over the spin density: 5 s on 8 vCPUs (Intel Xeon).", "r²SCAN single point with force-theorem magnetic anisotropy, continued from the converged state (20 atoms, 180 k-points, 1,440-point k-mesh for the non-self-consistent bands, spin-polarised): 16 min on 8 vCPUs (Intel Xeon).", "Together these used 2.2 vCPU-hours."]}}